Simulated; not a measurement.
{"series": "added X (13.2 per nm², or 1 for each (1×1) cell of the unreconstructed face), on bare Pd(100)", "what_changes": "the halogen X", "about": "These values are gathered from the members' own records, and the series may have further members that aren't given here. A pair of members is compared in the methods that have both. The methods disagree on it if two put it in opposite orders, each by more than any stated margin, and it's otherwise too close to tell if one is within that margin. Signs are counted likewise. A percentage is null where the mean size is within the margin. Agreement between methods doesn't show that they're right.", "quantities": [{"quantity": "the mean energy of 1/2 X₂(g) → X(surface), in eV", "methods_and_checks": ["r²SCAN+rVV10, on the lowest structures that a search on learned potentials and DFT's relaxations found. A mean or a change counts from the starting surface. RPBE and rev-vdW-DF2 are single points on the r²SCAN+rVV10 structures and lattice, and of those only rev-vdW-DF2 has dispersion. The cell keeps the untreated lattice, so a modified layer can be strained. Energies have no zero-point, thermal or spin–orbit terms, and none is a barrier. Against measurements, r²SCAN+rVV10 overbound atoms on metals by a mean 12% of their bonds (28% for halogens), where RPBE erred by 5%, and its shifts of levels were off by 38%. Both missed our marks."], "members": [{"member": "F", "note": "Back bonds broken in the cell: 16. Added atoms that lie beneath a neighbour: 0. Atoms other than H, N, O, S and halogens that lie over 1.2 Å from the starting places that they best match: 4 Pd (up to 1.5 Å; 4 lifted by over 1.5 Å, and at most 1.5). Its own record lists a doubt.", "r²SCAN+rVV10": -2.4, "RPBE": -1.71, "rev-vdW-DF2": -2.05}, {"member": "Cl", "note": "Back bonds broken in the cell: 28. Added atoms that lie beneath a neighbour: 8. Atoms other than H, N, O, S and halogens that lie over 1.2 Å from the starting places that they best match: 4 Pd (up to 4.3 Å; 4 lifted by over 1.5 Å, and at most 3.2). Its own record lists a doubt.", "r²SCAN+rVV10": -1.48, "RPBE": -0.79, "rev-vdW-DF2": -1.25}, {"member": "Br", "note": "Back bonds broken in the cell: 35. Added atoms that lie beneath a neighbour: 1. Atoms other than H, N, O, S and halogens that lie over 1.2 Å from the starting places that they best match: 5 Pd (up to 6.8 Å; 5 lifted by over 1.5 Å, and at most 5.0). New bonds among the surface's own atoms: 1 Pd–Pd. Its own record lists a doubt.", "r²SCAN+rVV10": -1.37, "RPBE": -0.72, "rev-vdW-DF2": -1.17}], "agreement": {"margin": 0.03, "all methods": {"on_each_member's_sign": {"agree": 3, "disagree": 0}, "on_each_pair's_order": {"agree": 3, "disagree": 0}}, "RPBE against r²SCAN+rVV10": {"on_each_member's_sign": {"agree": 3, "disagree": 0}, "on_each_pair's_order": {"agree": 3, "disagree": 0}, "mean_difference": 0.677, "mean_absolute_difference_as_percent_of_the_mean_size": 38.7, "mean_absolute_difference_in_changes_between_members_as_percent_of_their_mean_size": 3.9}, "rev-vdW-DF2 against r²SCAN+rVV10": {"on_each_member's_sign": {"agree": 3, "disagree": 0}, "on_each_pair's_order": {"agree": 3, "disagree": 0}, "mean_difference": 0.26, "mean_absolute_difference_as_percent_of_the_mean_size": 14.9, "mean_absolute_difference_in_changes_between_members_as_percent_of_their_mean_size": 14.6}}}, {"quantity": "the change of the work function, in eV", "methods_and_checks": ["r²SCAN+rVV10, on the lowest structures that a search on learned potentials and DFT's relaxations found. A mean or a change counts from the starting surface. RPBE and rev-vdW-DF2 are single points on the r²SCAN+rVV10 structures and lattice, and of those only rev-vdW-DF2 has dispersion. The cell keeps the untreated lattice, so a modified layer can be strained. Energies have no zero-point, thermal or spin–orbit terms, and none is a barrier. Against measurements, r²SCAN+rVV10 overbound atoms on metals by a mean 12% of their bonds (28% for halogens), where RPBE erred by 5%, and its shifts of levels were off by 38%. Both missed our marks. A rebuilt layer's shift of levels depends on the structure that its search ended in, which all the methods share. In 76 such layers a second search moved it by a mean 22% (0.24 eV) in r²SCAN+rVV10, and by up to 2 eV, with a change of sign. It moved 78 plain overlayers' shifts by a mean 4%, and seven of those by 0.05 to 0.5 eV."], "members": [{"member": "F", "note": "Its own record lists a doubt.", "r²SCAN+rVV10": 1.82, "RPBE": 1.59, "rev-vdW-DF2": 1.51}, {"member": "Cl", "note": "Its own record lists a doubt.", "r²SCAN+rVV10": 0.94, "RPBE": 0.86, "rev-vdW-DF2": 0.67}, {"member": "Br", "note": "Its own record lists a doubt.", "r²SCAN+rVV10": 0.33, "RPBE": 0.27, "rev-vdW-DF2": 0.09}], "agreement": {"margin": 0.03, "all methods": {"on_each_member's_sign": {"agree": 3, "disagree": 0}, "on_each_pair's_order": {"agree": 3, "disagree": 0}}, "RPBE against r²SCAN+rVV10": {"on_each_member's_sign": {"agree": 3, "disagree": 0}, "on_each_pair's_order": {"agree": 3, "disagree": 0}, "mean_difference": -0.123, "mean_absolute_difference_as_percent_of_the_mean_size": 12.0, "mean_absolute_difference_in_changes_between_members_as_percent_of_their_mean_size": 11.4}, "rev-vdW-DF2 against r²SCAN+rVV10": {"on_each_member's_sign": {"agree": 3, "disagree": 0}, "on_each_pair's_order": {"agree": 3, "disagree": 0}, "mean_difference": -0.273, "mean_absolute_difference_as_percent_of_the_mean_size": 26.5, "mean_absolute_difference_in_changes_between_members_as_percent_of_their_mean_size": 4.7}}}, {"quantity": "the energy to take off Pd(g), in eV", "methods_and_checks": ["r²SCAN+rVV10. Each value is one local removal from the lowest structure that a search found, with ligands from within 5 Å. What stays behind was only relaxed, so a value is an upper bound, and can jump by several eV between members with the atom that was within reach and how well its hole heals. All the methods share those structures, so their agreement doesn't make such a jump a trend in etching. None has been checked against a measurement. RPBE and rev-vdW-DF2 are single points on the r²SCAN+rVV10 structures and lattice, and of those only rev-vdW-DF2 has dispersion. The cell keeps the untreated lattice, so a modified layer can be strained. Energies have no zero-point, thermal or spin–orbit terms, and none is a barrier."], "members": [{"member": "F", "note": "Bonds cut: 6 Pd–Pd and 2 Pd–F. Its own record lists a doubt.", "r²SCAN+rVV10": 4.84, "RPBE": 3.12, "rev-vdW-DF2": 4.21}, {"member": "Cl", "note": "Bonds cut: 6 Pd–Pd and 2 Pd–Cl. Its own record lists a doubt.", "r²SCAN+rVV10": 4.5, "RPBE": 2.91, "rev-vdW-DF2": 4.11}, {"member": "Br", "note": "Bonds cut: 1 Pd–Pd and 3 Pd–Br. Its own record lists a doubt.", "r²SCAN+rVV10": 4.02, "RPBE": 2.49, "rev-vdW-DF2": 3.57}], "agreement": {"margin": 0.03, "all methods": {"on_each_member's_sign": {"agree": 3, "disagree": 0}, "on_each_pair's_order": {"agree": 3, "disagree": 0}}, "RPBE against r²SCAN+rVV10": {"on_each_member's_sign": {"agree": 3, "disagree": 0}, "on_each_pair's_order": {"agree": 3, "disagree": 0}, "mean_difference": -1.61, "mean_absolute_difference_as_percent_of_the_mean_size": 36.2, "mean_absolute_difference_in_changes_between_members_as_percent_of_their_mean_size": 23.2}, "rev-vdW-DF2 against r²SCAN+rVV10": {"on_each_member's_sign": {"agree": 3, "disagree": 0}, "on_each_pair's_order": {"agree": 3, "disagree": 0}, "mean_difference": -0.49, "mean_absolute_difference_as_percent_of_the_mean_size": 11.0, "mean_absolute_difference_in_changes_between_members_as_percent_of_their_mean_size": 29.3}}}, {"quantity": "the energy to take off PdX₂(g), in eV", "methods_and_checks": ["r²SCAN+rVV10. Each value is one local removal from the lowest structure that a search found, with ligands from within 5 Å. What stays behind was only relaxed, so a value is an upper bound, and can jump by several eV between members with the atom that was within reach and how well its hole heals. All the methods share those structures, so their agreement doesn't make such a jump a trend in etching. None has been checked against a measurement. RPBE and rev-vdW-DF2 are single points on the r²SCAN+rVV10 structures and lattice, and of those only rev-vdW-DF2 has dispersion. The cell keeps the untreated lattice, so a modified layer can be strained. Energies have no zero-point, thermal or spin–orbit terms, and none is a barrier."], "members": [{"member": "F", "note": "Bonds cut: 4 Pd–F. It had 2 of its 2 ligands already. Its own record lists a doubt.", "r²SCAN+rVV10": 3.79, "RPBE": 1.57, "rev-vdW-DF2": 3.14}, {"member": "Cl", "note": "Bonds cut: 5 Pd–Cl. It had 2 of its 2 ligands already. Its own record lists a doubt.", "r²SCAN+rVV10": 3.13, "RPBE": 1.52, "rev-vdW-DF2": 2.87}, {"member": "Br", "note": "Bonds cut: 4 Pd–Br. It had 2 of its 2 ligands already. Its own record lists a doubt.", "r²SCAN+rVV10": 3.29, "RPBE": 2.06, "rev-vdW-DF2": 3.03}], "agreement": {"margin": 0.03, "all methods": {"on_each_member's_sign": {"agree": 3, "disagree": 0}, "on_each_pair's_order": {"agree": 2, "disagree": 1}}, "RPBE against r²SCAN+rVV10": {"on_each_member's_sign": {"agree": 3, "disagree": 0}, "on_each_pair's_order": {"agree": 2, "disagree": 1}, "mean_difference": -1.69, "mean_absolute_difference_as_percent_of_the_mean_size": 49.6, "mean_absolute_difference_in_changes_between_members_as_percent_of_their_mean_size": 150.0}, "rev-vdW-DF2 against r²SCAN+rVV10": {"on_each_member's_sign": {"agree": 3, "disagree": 0}, "on_each_pair's_order": {"agree": 3, "disagree": 0}, "mean_difference": -0.39, "mean_absolute_difference_as_percent_of_the_mean_size": 11.5, "mean_absolute_difference_in_changes_between_members_as_percent_of_their_mean_size": 59.1}}}]}